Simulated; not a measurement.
{"property": "binding energies and charge levels of a defect pair", "host": "α-Al₂O₃", "formula": "Al2O3", "space_group": "R-3c", "defect": "C on a site of Al next to an interstitial H", "symbol": "C_Al–H_i", "method": "The defects' values and the gaps are calculated by DFT, and not measured. The main ones are the hybrid HSE06's, with PBE0's and r²SCAN's beside them where those were obtained. The program is the DFT code, a plane-wave PAW code, at 420 eV, with one mean-value k-point in each supercell. In every functional the cell is held at r²SCAN's lattice, and the host's sites and the distances between them are r²SCAN's. At each charge r²SCAN relaxed many starts in the small cell (sites, bonds made or broken, spins and random moves), and the best of those in the main cell. HSE06 then relaxed the best few at the charges that might be stable, with further starts where a carrier might settle on one atom. PBE0, whose gap is wider, relaxed HSE06's lowest states again. Charged cells have Kumagai and Oba's correction (Phys. Rev. B 89, 195205), by our own code, with the static permittivity. Band edges are the perfect crystal's in the same functional, a hybrid's from a coarse mesh plus r²SCAN's change to a fine one, and they aren't shifted to the measured gap. As a check of the size, r²SCAN's lowest structures were relaxed again in the large cell. There is no spin–orbit coupling, dispersion term or vibrational energy. Each run's spin is collinear and fixed. Open shells with no net spin were tried only on dangling bonds in a covalent crystal, or where some moments had turned over by themselves. Holes on separate anions were mostly tried only with parallel spins, so their net spin is undecided.", "known_error": "Against 60 measured levels of pairs, most of them in Si and none a deep one in an oxide, this method's HSE06 missed by 0.09 eV on average and by at most 0.42, so close levels or spins may be in the wrong order, and 14 of the 60 came out metastable or at or beyond a band's edge. Against 18 measured binding energies HSE06 missed by 0.21 eV on average and by at most 0.74, nearly always binding too strongly. Other functionals' values weren't checked against measurements. Levels in wide-gap oxides and nitrides are probably less sure, since they move with the share of exact exchange. The large cell moved about 95% of r²SCAN's levels and bindings by 0.09 eV or less, though it tends to move a layered host's further. Searching 61 defects again, with three times the random moves, found a lower state in HSE06 for 5 of them, by 0.2 to 0.5 eV, and at 7 of 183 stable charges.", "definitions": "The two parts are nearest neighbours of their kinds of site, and an interstitial lies beside its partner or on an atom beside it. A binding energy is the separate parts' energy less the pair's, so it's positive where they attract. At a fixed charge the parts share it in the cheapest way that their counted states allow, which may leave a hole (h⁺) or an electron (e⁻) to the crystal. At a given Fermi level each has its own stable charge, and electrons come and go at that level. A neutral defect is the lowest of its neutral state and its charged ones with their carriers given to the crystal, at the band's edge or self-trapped. Each charge has the lowest sites, shape and spin that were found for it, so a level may join states on unlike sites. Levels are thermodynamic. Stable charges, structures and unlabelled values are HSE06's. A level at or just beyond an edge is of a localised state, and may lie inside the real gap, above all where HSE06's is too narrow. Another functional's values are for the same charges, from its own valence band, and may lie outside its own gap. They're left out where no such state was obtained in it, or its lowest isn't counted. A state isn't counted if a carrier has over 30% of its weight spread on the far half of the atoms, so shallow, hydrogen-like levels are missing, and such a donor or acceptor shows as charged across the gap. Nor is one in which the host breaks down at an extreme charge, by joining its anions with more holes than the parts bring or by further atoms leaving their sites, though most that have a milder charge's shape do count, as do most pairs with v_O at +2. Such states weren't searched in full. A state's energy is its cell's less the perfect cell's, with its electrons exchanged at the valence band's top and no reservoir for its atoms. Its nearest atoms are in Å from its middle. An atom's moment is the spin in its share of the cell, which can be a neighbour's dangling bond's. A small v is a vacancy.", "notes_with_values_in_HSE06_unless_they_name_another_method": ["Some of these results are doubtful; see the notes after them."], "band_gap_eV": {"HSE06": 8.11, "PBE0": 8.86, "r2SCAN": 7.14}, "binding_energies": {"at_fixed_charge": [{"reaction": "C_Al(+1) + H_i(+1) → C_Al–H_i(+2)", "binding_eV": {"HSE06": 1.18, "PBE0": 1.15, "r2SCAN": 1.09, "r2SCAN_in_the_large_cell": 0.52}}, {"reaction": "C_Al(-1) + H_i(+1) → C_Al–H_i(0)", "binding_eV": {"HSE06": 4.07, "PBE0": 4.08, "r2SCAN": 4.12, "r2SCAN_in_the_large_cell": 4.12}}, {"reaction": "C_Al(-1) + H_i(-1) → C_Al–H_i(-2)", "binding_eV": {"HSE06": 3.71, "PBE0": 3.72, "r2SCAN": 3.77, "r2SCAN_in_the_large_cell": 3.85}}, {"reaction": "C_Al(-2) + H_i(-1) → C_Al–H_i(-3)", "binding_eV": {"HSE06": 3.42, "PBE0": 3.42, "r2SCAN": 3.39, "r2SCAN_in_the_large_cell": 3.38}}, {"reaction": "C_Al(-3) + H_i(-1) → C_Al–H_i(-4)", "doubt": "Undecided, since in HSE06 it would move by +1.1 eV with the rearranged states that aren't counted.", "binding_eV": {"HSE06": 2.04, "PBE0": 2.04, "r2SCAN": 1.83, "r2SCAN_in_the_large_cell": 1.91}}], "by_fermi_level_in_HSE06": [{"fermi_level": "the valence band's top", "reaction": "C_Al(+3) + H_i(+1) + 2 e⁻ → C_Al–H_i(+2)", "binding_eV": {"HSE06": 0.32}}, {"fermi_level": "mid-gap", "reaction": "C_Al(+1) + H_i(+1) + 2 e⁻ → C_Al–H_i(0)", "binding_eV": {"HSE06": 2.4}}, {"fermi_level": "the conduction band's bottom", "reaction": "C_Al(-3) + H_i(-1) → C_Al–H_i(-4)", "doubt": "Undecided, since in HSE06 it would move by +1.1 eV with the rearranged states that aren't counted.", "binding_eV": {"HSE06": 2.04}}], "between_neutral_defects_in_HSE06": {"binding_eV": {"HSE06": 5.11}, "with_their_carriers_in_the_crystal": []}}, "stable_charges_in_HSE06": [2, 0, -2, -3, -4], "charge_transition_levels": [{"transition": "(+2/0)", "above_valence_band_eV": {"HSE06": 3.44, "PBE0": 3.82, "r2SCAN": 2.53, "r2SCAN_in_the_large_cell": 2.23}, "below_conduction_band_in_HSE06_eV": 4.67}, {"transition": "(0/-2)", "above_valence_band_eV": {"HSE06": 5.67, "PBE0": 6.05, "r2SCAN": 4.81, "r2SCAN_in_the_large_cell": 4.78}, "below_conduction_band_in_HSE06_eV": 2.44}, {"transition": "(-2/-3)", "above_valence_band_eV": {"HSE06": 6.51, "PBE0": 6.9, "r2SCAN": 5.63, "r2SCAN_in_the_large_cell": 5.72}, "below_conduction_band_in_HSE06_eV": 1.59}, {"transition": "(-3/-4)", "above_valence_band_eV": {"HSE06": 7.34, "PBE0": 7.73, "r2SCAN": 6.72, "r2SCAN_in_the_large_cell": 6.63}, "below_conduction_band_in_HSE06_eV": 0.77}], "levels_of_metastable_charges_between": [{"transition": "(+2/+1)", "above_valence_band_eV": {"HSE06": 4.56, "r2SCAN": 3.54}, "below_conduction_band_in_HSE06_eV": 3.54}, {"transition": "(+1/0)", "above_valence_band_eV": {"HSE06": 2.32, "r2SCAN": 1.51}, "below_conduction_band_in_HSE06_eV": 5.79}, {"transition": "(0/-1)", "above_valence_band_eV": {"HSE06": 5.68, "PBE0": 6.07, "r2SCAN": 4.7, "r2SCAN_in_the_large_cell": 4.69}, "below_conduction_band_in_HSE06_eV": 2.42}, {"transition": "(-1/-2)", "above_valence_band_eV": {"HSE06": 5.65, "PBE0": 6.04, "r2SCAN": 4.92, "r2SCAN_in_the_large_cell": 4.86}, "below_conduction_band_in_HSE06_eV": 2.46}], "parts_alone": {"C_Al": {"stable_charges_in_HSE06": [3, 2, 1, 0, -1, -3], "charge_transition_levels": [{"transition": "(+3/+2)", "above_valence_band_eV": {"HSE06": 0.26, "PBE0": 0.63, "r2SCAN": -0.33, "r2SCAN_in_the_large_cell": -0.34}, "below_conduction_band_in_HSE06_eV": 7.85}, {"transition": "(+2/+1)", "above_valence_band_eV": {"HSE06": 0.6, "PBE0": 0.98, "r2SCAN": 0.0, "r2SCAN_in_the_large_cell": 0.03}, "below_conduction_band_in_HSE06_eV": 7.51}, {"transition": "(+1/0)", "above_valence_band_eV": {"HSE06": 4.75, "PBE0": 5.13, "r2SCAN": 3.79, "r2SCAN_in_the_large_cell": 3.77}, "below_conduction_band_in_HSE06_eV": 3.36}, {"transition": "(0/-1)", "above_valence_band_eV": {"HSE06": 5.03, "PBE0": 5.42, "r2SCAN": 4.3, "r2SCAN_in_the_large_cell": 4.29}, "below_conduction_band_in_HSE06_eV": 3.08}, {"transition": "(-1/-3)", "above_valence_band_eV": {"HSE06": 6.09, "PBE0": 6.47, "r2SCAN": 5.21, "r2SCAN_in_the_large_cell": 5.21}, "below_conduction_band_in_HSE06_eV": 2.02}], "levels_of_metastable_charges_between": [{"transition": "(-1/-2)", "above_valence_band_eV": {"HSE06": 6.22, "PBE0": 6.6, "r2SCAN": 5.25, "r2SCAN_in_the_large_cell": 5.25}, "below_conduction_band_in_HSE06_eV": 1.89}, {"transition": "(-2/-3)", "above_valence_band_eV": {"HSE06": 5.96, "PBE0": 6.34, "r2SCAN": 5.16, "r2SCAN_in_the_large_cell": 5.16}, "below_conduction_band_in_HSE06_eV": 2.15}]}, "H_i": {"stable_charges_in_HSE06": [1, -1], "charge_transition_levels": [{"transition": "(+1/-1)", "above_valence_band_eV": {"HSE06": 5.49, "PBE0": 5.87, "r2SCAN": 4.64, "r2SCAN_in_the_large_cell": 4.64}, "below_conduction_band_in_HSE06_eV": 2.62}], "levels_of_metastable_charges_between": [{"transition": "(+1/0)", "above_valence_band_eV": {"HSE06": 6.06, "PBE0": 6.45, "r2SCAN": 5.1, "r2SCAN_in_the_large_cell": 5.1}, "below_conduction_band_in_HSE06_eV": 2.04}, {"transition": "(0/-1)", "above_valence_band_eV": {"HSE06": 4.91, "PBE0": 5.3, "r2SCAN": 4.18, "r2SCAN_in_the_large_cell": 4.17}, "below_conduction_band_in_HSE06_eV": 3.19}]}}, "states": [{"method": "HSE06", "charge": 4, "stable_for_fermi_levels_eV": null, "net_spin_μB": 2, "structure": "One C lies between the sites, with 3 O at 1.26 to 1.31 Å. One H lies between the sites, with 1 O at 0.96 Å. A 6-fold site of Al is empty, 1.02 Å from the C and 1.32 Å from the H. Those two atoms are 2.11 Å apart. Its largest moments, in μB, are 0.74 on O, 0.68 on O, 0.27 on O and 0.20 on O.", "energy_eV": {"HSE06": 273.661}, "of_which_Kumagai_Oba_correction_eV": 2.417}, {"method": "HSE06", "charge": 3, "stable_for_fermi_levels_eV": null, "net_spin_μB": 1, "structure": "One H lies between the sites, with 1 O at 0.97 Å. One C lies 0.87 Å from a 6-fold site of Al, with 3 O at 1.28 to 1.30 Å. Those two atoms are 2.07 Å apart. Its largest moments, in μB, are 0.71 on O and 0.22 on O.", "energy_eV": {"HSE06": 272.753}, "of_which_Kumagai_Oba_correction_eV": 1.376}, {"method": "HSE06", "charge": 2, "stable_for_fermi_levels_eV": [0.0, 3.44], "net_spin_μB": 0, "structure": "One Al lies between the sites, with 6 O at 1.83 to 1.99 Å. One C lies between the sites, with 3 O at 1.28 Å. One Al lies between the sites, with 6 O at 1.90 to 1.94 Å. One H lies between the sites, with 1 O at 1.00 Å. A 6-fold site of Al is empty, 1.66 Å from the Al, 1.36 Å from the C and 4.61 Å from the Al. A 6-fold site of Al is empty, 5.14 Å from the C and 1.89 Å from the Al. A 6-fold site of Al is empty, 4.31 Å from the Al, 1.29 Å from the C and 1.96 Å from the Al.", "energy_eV": {"HSE06": 272.497}, "of_which_Kumagai_Oba_correction_eV": 0.511, "nearest_atoms": ["Al -0.02 0.18 4.58", "C -0.02 0.18 1.55", "Al -0.01 0.20 -1.70", "H 0.09 -1.11 -4.02", "O 0.66 -1.18 -4.85", "O 1.26 0.18 1.57", "O -0.66 1.29 1.56", "O -0.66 -0.93 1.57", "O -0.88 -1.19 -2.71", "O 0.89 -1.22 3.82", "O 0.74 1.67 3.82", "O -1.68 0.09 3.83", "O -0.74 1.67 -2.64", "O 1.64 0.06 -2.64", "O 0.71 -1.30 -0.70", "O 0.91 1.56 -0.70", "O -1.66 0.28 -0.72", "O -0.84 1.47 5.82", "O 1.49 0.23 5.86", "O -0.72 -1.18 5.85", "O 0.79 1.53 -4.98", "O -1.60 0.20 -4.99", "Al -0.06 0.26 -5.86", "Al 2.38 -1.18 -4.00", "Al -0.02 -2.66 -5.79", "O 1.66 -2.48 -2.77"], "next_state_found": {"method": "HSE06", "higher_by_eV": {"HSE06": 0.32}, "net_spin_μB": 0, "structure": "One Al lies between the sites, with 6 O at 1.81 to 2.02 Å. One C lies between the sites, with 3 O at 1.28 to 1.29 Å. One H lies between the sites, with 1 O at 0.98 Å. A 6-fold site of Al is empty, 1.59 Å from the Al, 1.35 Å from the C and 3.69 Å from the H. A 6-fold site of Al is empty, 4.24 Å from the Al, 1.29 Å from the C and 1.20 Å from the H. The two empty sites are 2.65 Å apart."}}, {"method": "HSE06", "charge": 1, "stable_for_fermi_levels_eV": null, "net_spin_μB": 1, "structure": "One H lies between the sites, with 1 O at 0.98 Å. One C lies between the sites, with 3 O at 1.38 to 1.39 Å. A 6-fold site of Al is empty, 1.39 Å from the H and 1.14 Å from the C. Those two atoms are 2.16 Å apart. Its largest moments, in μB, are 0.66 on C.", "energy_eV": {"HSE06": 277.061}, "of_which_Kumagai_Oba_correction_eV": 0.132}, {"method": "HSE06", "charge": 0, "stable_for_fermi_levels_eV": [3.44, 5.67], "net_spin_μB": 0, "structure": "One C lies 0.66 Å from a 6-fold site of Al, with 1 H at 1.04 Å and 3 O at 1.43 Å. One H lies between the sites, with 1 C at 1.04 Å, 6 O at 1.91 to 1.96 Å and 1 Al at 2.17 Å. Those two atoms are 1.04 Å apart.", "energy_eV": {"HSE06": 279.378}, "of_which_Kumagai_Oba_correction_eV": 0, "nearest_atoms": ["C 0.00 0.00 0.52", "H 0.00 0.00 -0.52", "O 0.63 1.24 0.86", "O -1.39 -0.07 0.87", "O 0.76 -1.17 0.86", "O -0.81 -1.34 -1.62", "O -0.75 1.37 -1.62", "O 1.56 -0.03 -1.62", "Al 0.00 0.00 -2.69"], "next_state_found": {"method": "HSE06", "higher_by_eV": {"HSE06": 0.03}, "net_spin_μB": 0, "structure": "One C lies 0.72 Å from a 6-fold site of Al, with 1 H at 1.06 Å and 3 O at 1.37 to 1.46 Å. One H lies between the sites, with 1 C at 1.06 Å and 6 O at 1.80 to 2.08 Å. Those two atoms are 1.06 Å apart."}}, {"method": "HSE06", "charge": -1, "stable_for_fermi_levels_eV": null, "net_spin_μB": 1, "structure": "One C lies 0.83 Å from a 6-fold site of Al, with 1 H at 1.05 Å and 2 O at 1.39 to 1.41 Å. One H lies on a 6-fold site of Al, with 1 C at 1.05 Å and 6 O at 1.96 to 2.27 Å. Those two atoms are 1.05 Å apart. Its largest moments, in μB, are 0.69 on C.", "energy_eV": {"HSE06": 285.059}, "of_which_Kumagai_Oba_correction_eV": 0.203}, {"method": "HSE06", "charge": -2, "stable_for_fermi_levels_eV": [5.67, 6.51], "net_spin_μB": 0, "structure": "One C lies between the sites, with 1 H at 1.06 Å, 2 O at 1.49 to 1.52 Å and 1 Al at 2.01 Å. One H lies between the sites, with 1 C at 1.06 Å and 5 O at 1.88 to 2.18 Å. A 6-fold site of Al is empty, 1.12 Å from the C and 0.40 Å from the H. Those two atoms are 1.06 Å apart. Of the host's other atoms, these have drawn apart: O–Al from 1.97 to 2.63 Å, O–Al from 1.97 to 2.60 Å and Al–O from 1.97 to 2.62 Å.", "energy_eV": {"HSE06": 290.708}, "of_which_Kumagai_Oba_correction_eV": 0.698, "nearest_atoms": ["C -0.17 0.24 0.65", "H 0.17 -0.26 -0.21", "O -1.65 0.13 0.45", "O 0.56 1.57 0.47", "O 1.16 -1.71 0.44", "Al 0.01 0.03 2.64", "O 1.54 0.02 -1.87", "O -0.76 -1.31 -1.88", "O -0.78 1.38 -1.89", "Al 0.00 0.03 -2.91", "Al 2.29 -1.30 -0.94", "O -0.98 1.54 2.62"], "next_state_found": {"method": "HSE06", "higher_by_eV": {"HSE06": 0.09}, "net_spin_μB": 0, "structure": "One C lies between the sites, with 1 H at 1.06 Å, 2 O at 1.38 to 1.55 Å and 1 Al at 1.91 Å. One H lies on a 6-fold site of Al, with 1 C at 1.06 Å and 5 O at 1.91 to 2.23 Å. Those two atoms are 1.06 Å apart. Of the host's other atoms, these have drawn apart: Al–O from 1.97 to 2.58 Å."}}, {"method": "HSE06", "charge": -3, "stable_for_fermi_levels_eV": [6.51, 7.34], "net_spin_μB": 1, "structure": "One H lies between the sites, with 1 C at 1.07 Å and 3 O at 1.96 to 2.03 Å. One C lies 0.52 Å from a 4-fold site of O, with 1 H at 1.07 Å, 1 O at 1.37 Å and 3 Al at 1.93 to 2.26 Å. A 6-fold site of Al is empty, 1.01 Å from the H and 1.70 Å from the C. Those two atoms are 1.07 Å apart. Of the host's other atoms, these have drawn apart: O–Al from 1.97 to 2.73 Å. Its largest moments, in μB, are 0.59 on C and 0.16 on O.", "energy_eV": {"HSE06": 297.22}, "of_which_Kumagai_Oba_correction_eV": 1.591, "nearest_atoms": ["H -0.28 -0.03 -0.28", "C 0.76 0.14 -0.43", "O 1.53 -0.54 0.48", "Al 1.86 1.29 -1.53", "O -1.55 1.47 -0.19", "O -1.27 -1.79 -0.17", "O -2.02 -0.11 2.16", "O 0.33 1.23 2.16", "Al 1.96 -1.55 -0.97", "O 0.23 -1.53 2.29", "Al 1.85 1.22 1.23", "O 0.21 1.46 -2.41", "Al -0.48 -0.11 3.16", "O 1.17 2.62 -0.15", "O 0.45 -1.54 -2.36"], "next_state_found": {"method": "HSE06", "higher_by_eV": {"HSE06": 0.17}, "net_spin_μB": 1, "structure": "One C lies 0.76 Å from a 4-fold site of O, with 1 H at 1.06 Å, 1 O at 1.35 Å and 1 Al at 1.86 Å. One H lies on a 6-fold site of Al, with 1 C at 1.06 Å and 5 O at 1.98 to 2.33 Å. Those two atoms are 1.06 Å apart. Of the host's other atoms, these have drawn apart: Al–O from 1.97 to 2.71 Å. Its largest moments, in μB, are 0.68 on C."}}, {"method": "HSE06", "charge": -4, "stable_for_fermi_levels_eV": [7.34, 8.11], "net_spin_μB": 0, "structure": "One O lies between the sites, with 1 C at 1.44 Å, 2 Al at 1.75 to 1.80 Å, 1 H at 2.02 Å and 1 O at 2.23 Å. One C lies on a 4-fold site of O, with 1 H at 1.08 Å, 1 O at 1.44 Å and 3 Al at 1.87 to 2.10 Å. One H lies between the sites, with 1 C at 1.08 Å, 3 O at 1.83 to 2.10 Å and 2 Al at 1.89 to 2.13 Å. A 6-fold site of Al is empty, 2.11 Å from the O, 2.14 Å from the C and 3.21 Å from the H. Of the host's other atoms, these have drawn apart: Al–O from 1.97 to 2.62 Å and Al–O from 1.97 to 2.63 Å.", "energy_eV": {"HSE06": 304.557}, "of_which_Kumagai_Oba_correction_eV": 2.825, "nearest_atoms": ["O -0.34 -0.84 -0.40", "C -0.12 0.33 0.41", "H -0.98 0.42 1.04", "Al -0.91 -1.47 1.13", "Al -0.74 -1.08 -2.14", "O -1.78 -0.03 2.62", "Al -0.87 1.65 -0.70", "Al 1.51 0.12 1.40", "O 3.25 0.23 -1.94", "O 0.89 -1.61 -2.10", "O 0.38 1.62 -2.02", "O -2.68 1.39 0.27", "O 2.25 -1.26 0.41", "O 2.32 1.48 0.46", "O -0.15 -3.00 0.35", "Al -3.32 0.09 1.62", "O -2.67 -1.19 0.36", "Al 1.47 -2.48 -0.61", "O -1.80 0.35 -1.97", "Al -0.92 1.46 3.30", "O 0.72 1.64 2.50"]}], "search": {"charges_tried": [-6, -5, -4, -3, -2, -1, 0, 1, 2, 3, 4], "r2SCAN_relaxations_in_the_small_cell": 736, "r2SCAN_relaxations_in_the_main_cell": 79, "HSE06_relaxations": 33}, "host_crystal": {"lattice": "relaxed in r²SCAN", "primitive_cell_Å": ["-4.7587 0.0000 0.0000", "2.3794 -4.1212 0.0000", "-2.3794 1.3737 4.3315"], "atoms_Å": ["Al -4.7587 0.0000 1.9243", "Al 0.0000 -2.7474 2.4072", "Al -2.3794 -1.3737 0.2415", "Al -2.3794 -1.3737 4.0901", "O -3.3008 0.0000 3.2487", "O -1.4579 -2.7474 1.0829", "O -3.1083 -2.8586 3.2487", "O -1.6504 0.1112 1.0829", "O -0.7289 -1.2626 3.2487", "O -4.0298 -1.4849 1.0829"], "static_permittivity_in_r2SCAN_xx_yy_zz": [9.3, 9.3, 11.3], "supercells": {"small": {"atoms": 80, "nearest_image_Å": 9.5}, "main": {"atoms": 190, "nearest_image_Å": 12.7, "matrix": [[-2, -3, -1], [0, 2, -1], [3, 0, -1]], "k_point": [0.23, -0.23, -0.25]}, "large": {"atoms": 380, "nearest_image_Å": 16.1}}}, "notes_on_the_results": {"notes_with_values_in_HSE06_unless_they_name_another_method": ["C_Al–H_i(+2) moves, in r²SCAN, by +0.61 eV in the large cell, so its energy isn't converged with the size.", "C_Al–H_i(-2) has the H on a site of Al and the C between the sites, so its binding includes that exchange.", "C_Al–H_i(-4) is metastable: in r²SCAN the same atoms are 1.06 eV lower as another defect, which isn't counted and wasn't itself searched. There: One O lies between the sites, with 1 C at 1.46 Å, 2 Al at 1.75 to 1.83 Å, 1 H at 2.06 Å and 1 O at 2.29 Å. One H lies between the sites, with 1 C at 1.08 Å and 3 O at 2.03 to 2.23 Å. One C lies on a 4-fold site of O, with 1 H at 1.08 Å, 1 O at 1.46 Å and 3 Al at 1.94 to 2.03 Å. A 6-fold site of Al is empty, 2.21 Å from the O, 0.93 Å from the H and 1.73 Å from the C.", "C_Al–H_i(-4) is metastable: in HSE06 the same atoms are 0.99 eV lower as another defect, which isn't counted and wasn't itself searched. There: One O lies between the sites, with 1 C at 1.45 Å, 2 Al at 1.75 to 1.83 Å and 1 H at 2.05 Å. One H lies between the sites, with 1 C at 1.08 Å and 3 O at 2.03 to 2.25 Å. One C lies on a 4-fold site of O, with 1 H at 1.08 Å, 1 O at 1.45 Å and 3 Al at 1.93 to 2.04 Å. A 6-fold site of Al is empty, 2.21 Å from the O, 0.93 Å from the H and 1.74 Å from the C.", "C_Al–H_i(-4) has more electrons than such parts usually hold, near the conduction band, so some may be the host's own.", "C_Al–H_i(-4) has a charge correction of 2.8 eV, so its energy is less sure.", "C_Al–H_i(-6) has a state in which atoms of the host have left their sites, which isn't counted, whether the host or a guest holds the further electrons. It would lie under the more positive charges for a Fermi level above 7.99 eV.", "C_Al–H_i(-3) has a state in which atoms of the host have left their sites, which isn't counted, whether the host or a guest holds the further electrons. It would lie under the more positive charges for a Fermi level above 6.32 eV. The state that is given lies 0.20 eV above it.", "C_Al–H_i(+3) has a state in which atoms of the host have joined or left their sites, which isn't counted, whether the host or a guest holds the further holes. It would lie under the less positive charges for a Fermi level below 0.07 eV.", "C_Al(-2) has more of the host's atoms off their sites than at +1, so its further carriers may be held by the rearranged host as much as by the defect.", "C_Al(-3) has another spin within 0.1 eV, so its spin is undecided.", "C_Al(-3) has more of the host's atoms off their sites than at +1, so its further carriers may be held by the rearranged host as much as by the defect.", "C_Al(-5) has a state in which atoms of the host have left their sites, which isn't counted, whether the host or a guest holds the further electrons. It would lie under the more positive charges for a Fermi level above 6.60 eV.", "C_Al(-4) has a state in which atoms of the host have left their sites, which isn't counted, whether the host or a guest holds the further electrons. It would lie under the more positive charges for a Fermi level above 6.11 eV."]}, "run_times": ["search of many r²SCAN relaxations, four at a time, in the small cell, 15 runs (80 to 81 atoms): 481 to 2,234 s each on 16 vCPUs (AMD EPYC, Intel Xeon).", "r²SCAN relaxation, in the main cell, 80 runs: 32 to 286 s each on 8 vCPUs (AMD EPYC, Intel Xeon).", "HSE06 band edges, in the primitive cell (10 atoms): 9 s on 32 vCPUs (AMD EPYC).", "r²SCAN band edges, in the primitive cell, 2 runs (10 atoms): 8 to 29 s each on 32 vCPUs (AMD EPYC).", "HSE06 relaxation, in the main cell, 34 runs: 5 to 17 s each on one H100.", "r²SCAN relaxation, in the large cell: 32 s on 32 vCPUs (AMD EPYC).", "r²SCAN relaxation, in the large cell, 6 runs: 5 to 9 s each on one H100.", "PBE0 relaxation, in the main cell, 7 runs: 5 to 7 s each on one H100.", "PBE0 band edges, in the primitive cell (10 atoms): 10 s on 32 vCPUs (AMD EPYC)."]}